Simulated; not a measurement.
{"formula": "V6Au2CN", "space_group": "P4/mmm", "property": "electric field gradients and quadrupole couplings", "method": {"name": "r²SCAN", "program": "dft", "known_error": "These runs use the DFT code's usual PAW data, as the ground state did."}, "notes": ["The gradients are for atoms at rest. Vzz is the tensor's principal value of largest size. A coupling is the size of eQVzz/h, for the isotope's tabulated quadrupole moment Q (Stone, IAEA, INDC(NDS)-0833, 2021). A site's number counts its element's sites in the structure's order.", "Spin–orbit coupling is left out, which can move the gradients at and beside Au. In our tests it moved some heavy elements' by next to nothing, and Bi's in Bi₂Se₃ by over half.", "The gradients are those of the magnetic state, whose order, uneven filling of the orbitals or slight distortion can give a site a gradient or an asymmetry that the structure's symmetry forbids. Where it makes a site's atoms differ, the largest is given. An NQR line leaves out the hyperfine field of that order, which would split it.", "The remaining notes are on the crystal's structure and ground state.", "r²SCAN can give a metal moments that are too large, or that the real one lacks, and can choose the wrong order."], "caution": "Some of these results are doubtful; see the notes after them.", "structure": {"cell": {"a": 4.004, "c": 7.997}, "sites": [["V", "2e", 0, 0.5, 0.5], ["V", "2f", 0, 0.5, 0], ["V", "2g", 0, 0, 0.251], ["Au", "2h", 0.5, 0.5, 0.2501], ["C", "1a", 0, 0, 0], ["N", "1b", 0, 0, 0.5]], "relaxed_in": "r²SCAN", "starting_structure": "a calculated one, made by putting other elements into a structure from the Materials Project or the Crystallography Open Database and relaxing it with the learned potential PET-OMat"}, "values": {"sites": {"V1": {"Vzz_1e21_V_per_m2": -5.61, "asymmetry": 0.15, "isotope": "51V", "quadrupole_coupling_size_MHz": 7.06, "highest_NQR_line_MHz": 1.51}, "V2": {"Vzz_1e21_V_per_m2": -9.28, "asymmetry": 0.06, "isotope": "51V", "quadrupole_coupling_size_MHz": 11.7, "highest_NQR_line_MHz": 2.5}, "V3": {"Vzz_1e21_V_per_m2": -7.69, "asymmetry": 0.1, "isotope": "51V", "quadrupole_coupling_size_MHz": 9.67, "highest_NQR_line_MHz": 2.07}, "Au": {"Vzz_1e21_V_per_m2": 2.65, "asymmetry": 0.83, "Vzz_axis": "at right angles to c (towards a neighbouring V)", "isotope": "197Au", "quadrupole_coupling_size_MHz": 35.0, "highest_NQR_line_MHz": 19.4}, "C": {"Vzz_1e21_V_per_m2": -0.14, "asymmetry": 0.15}, "N": {"Vzz_1e21_V_per_m2": -0.28, "asymmetry": 0.34, "isotope": "14N", "quadrupole_coupling_size_MHz": 0.141, "highest_NQR_line_MHz": 0.117}}}, "ground_state": {"method": "r²SCAN", "program": "dft", "energy_above_hull_meV_per_atom": 1, "magnetic_order": "antiferromagnetic"}, "notes_on_the_results": {"notes": ["By Löwdin's projections in the DFT code, Au's d orbitals hold 9.52 electrons, and dxy + dx²−y² − (dxz + dyz)/2 − dz² is +0.01, with z along the axis of Vzz. These counts move charge from anions to cations, so they compare only between sites with like neighbours, and to about 0.03 electron. A positive imbalance makes Vzz more positive, but uneven p orbitals, which aren't counted, often outweigh it.", "The gradient at Au is less sure than the known error says. Those of linear gold(I) were 11 to 38% too small, and those of square-planar gold(III) up to 1.9 mm/s off, most of all where the measured one is near zero.", "At V1, V2, V3, C and N, a coarser mesh of k-points may change the gradient by up to a quarter, or by 0.04 × 10²¹ V/m² where it is small.", "Where the asymmetry is near 1, Vzz's sign and axis say little.", "The remaining notes are on the crystal's structure and ground state.", "In its magnetic order, a distortion strains the crystal by up to 0.6% and shifts atoms by up to 0.02 Å, which is averaged out in the structure that is given."]}, "run_times": {"this_property": ["r²SCAN single point with electric field gradients (20 atoms, 756 k-points, spin-polarised): 3.7 min on 16 vCPUs (Intel Xeon).", "r²SCAN single point with electric field gradients on a coarser k-mesh as a check (20 atoms, 350 k-points, spin-polarised): 2.9 min on 16 vCPUs (Intel Xeon).", "r²SCAN single point (20 atoms, 360 k-points, spin-polarised): 2.2 min on 16 vCPUs (AMD EPYC).", "Together these used 2.3 vCPU-hours."]}}